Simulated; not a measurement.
{"film": "amorphous InGaZnO₄", "defect": "none", "method": "Plane-wave PAW DFT in VASP 6.6.1, with the potentials In_d, Ga_d_GW, Zn, O and H, at 450 eV, in a periodic amorphous cell of about 72 metal atoms, made self-consistent at the one k-point (¼, ¼, ¼). Each run begins with a rough one in PBEsol, which in a charged cell gives a BRMIX warning, as it starts from neutral atoms. Every run is a single point at a structure that r²SCAN relaxed in our DFT code, in a cell that a learned potential had quenched. r²SCAN and LAK are meta-GGAs, and HSE06 is a screened hybrid. A shift is a core electron's binding energy, as XPS sees it, less its element's mean in the perfect cell. An initial-state shift has no hole, and is that of the depth of r²SCAN's 1s level, for the metals too. A shift with the hole comes from the cost in total energy of taking an electron from one atom's O 1s, In 3d, Ga 2p or Zn 2p shell and out of the cell, while the valence electrons relax, without spin, and the atoms and the other core electrons are held. That cost less the 1s level's depth is set against its mean over eight O, or two atoms of that metal, drawn at random from the perfect cell, and the difference is added to the initial-state shift. So a cell's drawn atoms of one element have the same mean shift in every method, and the methods' agreement on the metals is partly by construction. The crystals were relaxed in r²SCAN in VASP, and then run likewise. In, Ga and Zn count as bonded to O within 2.65, 2.35 and 2.5 Å, and to H within 2.45, 2.2 and 2.25, and H to O within 1.3.", "film's_making": "The film is modelled by 8 cubic, periodic and stoichiometric cells of 168 atoms, with no surface and no hydrogen of their own. A learned potential cooled each from a melt, at 10 K/ps from 1,900 to 700 K, at no pressure. r²SCAN relaxed the cells to zero pressure, though a cube keeps a shear stress of about 1 GPa, and aged them: it put a vacancy (neutral, and +2) or a proton at each O, or a hydride beside each metal atom, relaxed, undid that and relaxed again, and kept any form that was over 0.04 eV lower with no O–O or metal–metal bond. A wider search can still find lower ones. A sputtered or ALD film isn't made so, and its structure may differ.", "known_errors": "An initial-state shift can have the wrong sign beside a defect: in our first 450 or so defects, r²SCAN's hole added 0.4 to 1.0 eV at a hydroxyl, and took 0.3 to 1.0 eV from a metal with trapped electrons, 0.2 ± 0.1 from a hydride's metal and 0.1 ± 0.2 from an O beside a vacancy. Beside a charged defect that was alone, with no free carriers, the shifts would be roughly 0.2 eV higher for each positive charge and lower for each negative one, which can be 100% of them, and that isn't added. The few drawn atoms leave the zero of the shifts with a hole unsure by about 0.04 eV, or 8% of a shift of 0.5 eV. In five defects' cells, a cutoff of 600 eV or four k-points moved r²SCAN's shifts by at most 0.01 eV, or 2% of their mean size. Between gases, such shifts were within about 5% of those of PySCF with all electrons, though each metal had only two or three gases. No larger cell was tried, and no second code has repeated a film.", "lab_check": "Against hydroxyls' measured O 1s shifts in eight crystalline hydroxides and oxyhydroxides, r²SCAN's were 14% (0.16 eV) off on average, mostly too small, which passes our bar of 25%. LAK's and HSE06's were 12% off. In amorphous InGaZnO₄, ZnGa₂O₄ and ZnAl₂O₄, seven separations of O 1s from a metal's line, less the same in that metal's own oxide, were 92% (0.23 eV) off in r²SCAN, which misses that bar, though the sources themselves scatter by 0.1 to 0.3 eV. The shifts of metal–metal bonds in GaSe and InSe had the right sign and were 33% too small, but are too few for a test. No shift at a vacancy or a hydride was checked.", "series": "XPS shifts: perfect cells of amorphous InGaZnO₄", "cell": {"name": "cell 1", "atoms": "In24 Ga24 Zn24 O96", "side_Å": 12.93, "film's_density_g/cm³": 5.84}, "atoms": [{"line": "In 3d of atom 4", "neighbours": "O at 2.08, 2.10, 2.12, 2.18 and 2.29 Å; nearest metal Ga at 3.12 Å", "initial-state_shift_in_r²SCAN_eV": -0.23, "shift_with_the_hole_eV": {"r²SCAN": -0.22, "LAK": -0.24, "HSE06": -0.25}}, {"line": "In 3d of atom 22", "neighbours": "O at 2.10, 2.11, 2.18, 2.20 and 2.20 Å; nearest metal Zn at 3.28 Å", "initial-state_shift_in_r²SCAN_eV": 0.52, "shift_with_the_hole_eV": {"r²SCAN": 0.51, "LAK": 0.53, "HSE06": 0.53}}, {"line": "Ga 2p of atom 41", "neighbours": "O at 1.84, 1.84, 1.86 and 1.87 Å; nearest metal Zn at 3.09 Å", "initial-state_shift_in_r²SCAN_eV": -0.06, "shift_with_the_hole_eV": {"r²SCAN": -0.04, "LAK": -0.05, "HSE06": -0.04}}, {"line": "Ga 2p of atom 42", "neighbours": "O at 1.86, 1.88, 1.89, 2.09 and 2.11 Å; nearest metal Zn at 2.96 Å", "initial-state_shift_in_r²SCAN_eV": 0.0, "shift_with_the_hole_eV": {"r²SCAN": -0.02, "LAK": -0.01, "HSE06": -0.02}}, {"line": "Zn 2p of atom 65", "neighbours": "O at 1.91, 1.92, 1.96 and 2.14 Å; nearest metal In at 3.03 Å", "initial-state_shift_in_r²SCAN_eV": 0.48, "shift_with_the_hole_eV": {"r²SCAN": 0.46, "LAK": 0.44, "HSE06": 0.46}}, {"line": "Zn 2p of atom 66", "neighbours": "O at 1.86, 2.01, 2.03 and 2.12 Å; nearest metal Ga at 2.77 Å", "initial-state_shift_in_r²SCAN_eV": 0.6, "shift_with_the_hole_eV": {"r²SCAN": 0.63, "LAK": 0.65, "HSE06": 0.63}}, {"line": "O 1s of atom 80", "neighbours_(and_how_many_O_each_metal_has)": "Ga at 1.85 Å (4 O), Ga at 1.96 Å (5 O), In at 2.16 Å (5 O)", "initial-state_shift_in_r²SCAN_eV": 0.43, "shift_with_the_hole_eV": {"r²SCAN": 0.5, "LAK": 0.55, "HSE06": 0.53}}, {"line": "O 1s of atom 84", "neighbours_(and_how_many_O_each_metal_has)": "Ga at 1.89 Å (4 O), Zn at 2.04 Å (4 O), In at 2.19 Å (5 O), In at 2.36 Å (6 O)", "initial-state_shift_in_r²SCAN_eV": 0.37, "shift_with_the_hole_eV": {"r²SCAN": 0.3, "LAK": 0.3, "HSE06": 0.32}}, {"line": "O 1s of atom 113", "neighbours_(and_how_many_O_each_metal_has)": "Ga at 1.84 Å (4 O), Ga at 2.09 Å (5 O), Zn at 2.25 Å (5 O), In at 2.25 Å (6 O)", "initial-state_shift_in_r²SCAN_eV": -0.18, "shift_with_the_hole_eV": {"r²SCAN": -0.19, "LAK": -0.2, "HSE06": -0.22}}, {"line": "O 1s of atom 117", "neighbours_(and_how_many_O_each_metal_has)": "Zn at 1.94 Å (5 O), Zn at 2.06 Å (4 O), In at 2.08 Å (5 O), In at 2.17 Å (5 O)", "initial-state_shift_in_r²SCAN_eV": 0.08, "shift_with_the_hole_eV": {"r²SCAN": -0.02, "LAK": -0.03, "HSE06": -0.02}}, {"line": "O 1s of atom 124", "neighbours_(and_how_many_O_each_metal_has)": "Zn at 1.94 Å (4 O), Zn at 1.95 Å (4 O), In at 2.11 Å (5 O), Zn at 2.33 Å (5 O)", "initial-state_shift_in_r²SCAN_eV": 0.21, "shift_with_the_hole_eV": {"r²SCAN": 0.09, "LAK": 0.09, "HSE06": 0.09}}, {"line": "O 1s of atom 127", "neighbours_(and_how_many_O_each_metal_has)": "Ga at 1.80 Å (4 O), Zn at 1.91 Å (4 O), In at 2.18 Å (5 O)", "initial-state_shift_in_r²SCAN_eV": 0.0, "shift_with_the_hole_eV": {"r²SCAN": 0.13, "LAK": 0.14, "HSE06": 0.14}}, {"line": "O 1s of atom 142", "neighbours_(and_how_many_O_each_metal_has)": "Ga at 1.89 Å (5 O), In at 2.07 Å (6 O), In at 2.28 Å (6 O), In at 2.52 Å (6 O)", "initial-state_shift_in_r²SCAN_eV": -0.37, "shift_with_the_hole_eV": {"r²SCAN": -0.43, "LAK": -0.43, "HSE06": -0.44}}, {"line": "O 1s of atom 163", "neighbours_(and_how_many_O_each_metal_has)": "Ga at 1.88 Å (5 O), Zn at 2.00 Å (5 O), In at 2.10 Å (5 O), In at 2.17 Å (5 O)", "initial-state_shift_in_r²SCAN_eV": -0.32, "shift_with_the_hole_eV": {"r²SCAN": -0.16, "LAK": -0.2, "HSE06": -0.17}}], "initial-state_shifts_of_all_its_atoms_in_r²SCAN_eV": {"In": {"atoms": 24, "standard_deviation": 0.32, "least": -0.58, "most": 0.72, "mean_by_neighbours,_where_three_or_more_have_them": {"the 16 with 5 O": 0.01, "the 8 with 6 O": -0.01}}, "Ga": {"atoms": 24, "standard_deviation": 0.2, "least": -0.43, "most": 0.43, "mean_by_neighbours,_where_three_or_more_have_them": {"the 19 with 4 O": -0.01, "the 5 with 5 O": 0.03}}, "Zn": {"atoms": 24, "standard_deviation": 0.32, "least": -0.5, "most": 0.81, "mean_by_neighbours,_where_three_or_more_have_them": {"the 17 with 4 O": -0.01, "the 6 with 5 O": -0.1}}, "O": {"atoms": 96, "standard_deviation": 0.37, "least": -0.94, "most": 0.9, "mean_by_neighbours,_where_three_or_more_have_them": {"the 8 with Ga2Zn": 0.06, "the 4 with GaZn2": -0.31, "the 9 with In2Ga": -0.07, "the 14 with In2GaZn": 0.2, "the 5 with In2Zn": -0.51, "the 4 with In2Zn2": -0.17, "the 5 with In3Zn": -0.1, "the 8 with InGa2": 0.38, "the 4 with InGa2Zn": 0.34, "the 16 with InGaZn": -0.24, "the 5 with InGaZn2": 0.43, "the 4 with InZn3": 0.13}}}, "mean_binding_energy_of_O_1s_less_a_metal_line's,_less_the_same_in_its_crystalline_oxide_eV": {"In 3d, against In₂O₃": {"r²SCAN": 0.11, "LAK": 0.09, "HSE06": 0.05}, "Ga 2p, against β-Ga₂O₃": {"r²SCAN": -0.29, "LAK": -0.28, "HSE06": -0.28}, "Zn 2p, against ZnO": {"r²SCAN": -0.28, "LAK": -0.28, "HSE06": -0.28}}, "mean_seconds_for_one_hole_on_16_vCPUs,_with_the_last_two_starting_from_r²SCAN's_orbitals": {"the start in PBEsol": 237, "r²SCAN": 397, "LAK": 411, "HSE06": 2525}, "run_times": ["r²SCAN ground state, with core levels and field gradients, in VASP (168 atoms): 577 s on 16 vCPUs (AMD EPYC).", "single points with a core hole in r²SCAN, then LAK, then HSE06, in VASP, 14 runs (168 atoms): 2,943 to 4,420 s each on 16 vCPUs (AMD EPYC, Intel Xeon).", "LAK ground state, with core levels and field gradients, in VASP (168 atoms): 547 s on 16 vCPUs (AMD EPYC).", "HSE06 ground state, with core levels and field gradients, in VASP (168 atoms): 3,037 s on 16 vCPUs (AMD EPYC)."]}